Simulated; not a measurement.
{"formula": "Ba3Cu4P4", "space_group": "P-3m1", "property": "orbital make-up of the electronic states", "method": {"name": "r²SCAN, with Löwdin's projections of the states", "program": "our DFT code", "known_error": "In our tests on 61 crystals, our DFT code and VASP agreed within 0.05 eV on a centre and 1 point on a share nine times in ten, but another choice of orbitals often changes a share by 10 to 60% of itself, and typically moves a centre by 0.1 eV, or by 0.3 for an early metal's d and 0.7 for a metal's p."}, "notes": ["Our DFT code projects the states on free atoms' orbitals, made orthogonal by Löwdin's method, and our own script averages over energy, so counts and shares are approximate.", "A shell's centre is the mean energy of the middle 80% of its filled states, over all its element's atoms, and its marks are the means around their 10% and 90% points. Its count includes its share of the bonds, so a formally empty shell has one too.", "Energies are from the Fermi level, and states are counted down to −12 eV, or −17 for Ba 5p and P 3p. A shell may have gaps between its marks, so its centre is a mean and needn't be a level. Weight in a distant band can pull a mark far out, and the centre too.", "Densities of states are of both spins, and are converged to about 5%, except beside narrow peaks and in dips. Those at the Fermi level are averaged over about 0.1 eV, so beside a steep edge they take in its tail.", "The rest of the states lies in shells that aren't named, such as most elements' outer s, or in no orbital, as between the atoms. Most metals' empty p shells aren't projected on, so their neighbours' counts and shares take in part of that weight.", "The empty d shell of Ba is projected on for the shares, and not for the counts.", "The d shell of Ba is wide enough to take in part of the neighbours' states, so its weight at the Fermi level can be too high.", "These states are calculated without spin–orbit coupling, which would split Ba 5p."], "values": {"filled_shells": {"Ba 5p": {"electrons_per_atom": 6.0, "centre_eV": -13.48, "lower_mark_eV": -14.0, "upper_mark_eV": -12.3}, "Cu 3d": {"electrons_per_atom": 9.7, "centre_eV": -3.04, "lower_mark_eV": -4.0, "upper_mark_eV": -1.8}, "P 3p": {"electrons_per_atom": 4.5, "centre_eV": -2.72, "lower_mark_eV": -4.8, "upper_mark_eV": -0.6}}, "states_at_the_fermi_level_per_eV_per_atom": 0.45, "mean_states_per_eV_per_atom_in_ranges_from_the_fermi_level": {"−1.5 to 0 eV": 0.59, "−0.3 to 0 eV": 0.43, "0 to 0.3 eV": 0.4, "0 to 1.5 eV": 0.33}, "shares_at_the_fermi_level_percent": {"P 3p": 54, "Cu 3d": 24, "Ba 5d": 15, "the rest": 7}, "states_at_the_fermi_level_per_eV_per_atom_of_its_element": {"Ba 5d": 0.25, "Cu 3d": 0.3, "P 3p": 0.66}}, "structure": {"cell": {"a": 4.085, "c": 16.678}, "sites": [["Ba", "1a", 0, 0, 0], ["Ba", "2c", 0, 0, 0.2869], ["Cu", "2d", "1/3", "2/3", 0.1424], ["Cu", "2d", "1/3", "2/3", 0.5508], ["P", "2d", "1/3", "2/3", 0.4142], ["P", "2d", "1/3", "2/3", 0.8597]], "relaxed_in": "r²SCAN", "starting_structure": "a calculated one from the Open Quantum Materials Database"}, "ground_state": {"method": "r²SCAN", "program": "our DFT code", "energy_above_hull_meV_per_atom": 78, "magnetic_order": "none"}, "notes_on_the_results": {"notes": ["Within 1.5 eV of the Fermi level the density of states, per eV and atom and averaged over about 0.1 eV, is highest (0.88) at −1.35 eV. Within 1.5 eV of the Fermi level it is lowest (0.23) at +0.75 eV."]}, "run_times": {"this_property": ["Our DFT code, r²SCAN single point with density of states, 2 runs (11 atoms, 300 k-points, 1,444-point k-mesh for the density of states): 28 to 45 s each on 16 vCPUs (Intel Xeon).", "Of these, the runs added for the analysis of the shells (methods run: r²SCAN) used 7.5 vCPU-minutes.", "Of these, the runs added for the analysis of the Fermi level (methods run: r²SCAN) used 12 vCPU-minutes.", "A calculation may also rest on runs that weren't added for it."]}}